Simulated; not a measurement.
{"formula": "Ba(NO2)2·H2O", "space_group": "P6_5", "property": "spin–orbit splittings at the band edges", "method": {"name": "r²SCAN with spin–orbit coupling", "program": "dft", "known_error": "In our tests on 11 semiconductors with no atom heavier than tellurium, r²SCAN's split-off energies were typically 5% under the measured ones (in Carrier and Wei, arXiv:cond-mat/0403409), while its gaps are usually too narrow, and its spin splittings have had only one test against measurement (Sakano et al., arXiv:1205.3005)."}, "notes": ["The bands, and so the gap, were made self-consistent with spin–orbit coupling, with no atom moved.", "Coordinates of k are in the reciprocal axes of the conventional cell.", "The remaining notes are on the crystal's structure and ground state.", "The gap in r²SCAN is typically 20 to 30% too narrow, by our tests."], "values": {"r²SCAN_gap_without_the_coupling_eV": 2.85, "r²SCAN_gap_with_the_coupling_eV": 2.84, "valence_top_at": "near k = (0.17, 0.08, 0.17)", "conduction_bottom_at": "Γ", "valence_spin_splitting_meV": 6, "conduction_spin_splitting_meV": 0, "conduction_spin_splitting_coefficient_α_eV_Å": "under 0.05"}, "structure": {"cell": {"a": 7.069, "c": 17.697}, "sites": [["Ba", "6a", 0.147, 0.5682, 0], ["N", "6a", 0.0319, 0.2431, 0.3538], ["N", "6a", 0.1141, 0.5644, 0.1744], ["H", "6a", 0.0275, 0.1705, 0.1194], ["H", "6a", 0.0438, 0.1418, 0.8955], ["O", "6a", 0.0087, 0.6122, 0.2196], ["O", "6a", 0.075, 0.8467, 0.4182], ["O", "6a", 0.1028, 0.4357, 0.3749], ["O", "6a", 0.103, 0.2396, 0.5542], ["O", "6a", 0.2935, 0.5929, 0.1993]], "relaxed_in": "r²SCAN", "starting_structure": "a measured one from the Crystallography Open Database"}, "ground_state": {"method": "r²SCAN", "program": "dft", "energy_above_hull_meV_per_atom": 103, "magnetic_order": "none"}, "notes_on_the_results": {"notes": ["Without the coupling, neither edge is a threefold level that lies clear of the other bands, so no split-off energy is given.", "Spins at the valence edge: the band's two branches lie 6.0 meV apart. The edge is a valley away from the k-points at which time reversal makes them meet, so it has no linear coefficient.", "Spins at the conduction edge: the band's two branches lie within 1 meV of each other. Near Γ they have no splitting that is linear in k, or one with a coefficient under 0.05 eV Å."]}, "run_times": {"this_property": ["r²SCAN+SOC single point with band energies (60 atoms, 32 k-points, with a search for the band edges over many further k-points): 3.0 min on 16 vCPUs (AMD EPYC)."]}}